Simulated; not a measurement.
{"formula": "Rb4KNp3O12", "space_group": "Im-3m", "property": "magnetic ground state among collinear orders", "method": {"name": "r²SCAN", "program": "dft", "known_error": "On compounds of Ce, Yb and the actinides in our tests, it told rightly whether a magnet has a net moment or is an antiferromagnet in 29 of 41, and gave moments to 30 of 43 that have no magnetic order."}, "notes": ["The moments are spins alone, and a site's is that within a sphere whose radius is about 0.4 of its atom's shortest bond.", "A label such as O2 counts that element's sites, in the structure's order.", "The values with spin–orbit coupling rest on a further run, with no atom moved and the spins started along c. All the others leave it out. A small change in an actinide's spin doesn't show that the coupling matters little.", "A partly filled 5f shell has several states in r²SCAN, and a calculation can end in one that is up to 0.1 eV per atom above the lowest, with another gap and another ranking of the magnetic orders.", "The moments on neptunium are the spins alone, without the orbital moment, which opposes the spin and is usually as large or larger. The real moments on neptunium, and their order, may be quite different, or they may vanish.", "r²SCAN puts the filled 5f levels of neptunium too high and the empty ones too low, so the real gap may be much wider than r²SCAN's, as it was by 1.5 to 2 eV in our tests of three dioxides.", "With spin–orbit coupling a gap in r²SCAN is usually too narrow, so it needn't be nearer the real one than the gap without."], "caution": "Some of these results are doubtful; see the notes after them.", "values": {"magnetic_order": "antiferromagnetic", "kind_of_order_is_decided_in_this_method": true, "net_moment_μB_per_formula_unit": 0.0, "site_moments_μB": {"Np": [0.88, -0.88, 0.0], "O2": [0.04, -0.04, 0.0]}, "with_spin_orbit": {"sizes_of_spin_moments_μB": {"Np": {"from": 0.0, "to": 0.83}}}, "without_it_on_the_same_k_points": {"sizes_of_spin_moments_μB": {"Np": {"from": 0.0, "to": 0.88}}}, "list_of_orders": [{"order": "the ground state's order (spins opposed in all of the Np–Np pairs at 4.38 Å and all at 6.21 Å)", "energy_meV_per_magnetic_atom": -6.7}, {"order": "spins opposed in all of the Np–Np pairs at 4.38 Å and none at 6.21 Å", "energy_meV_per_magnetic_atom": -6.6}, {"order": "parallel spins", "energy_meV_per_magnetic_atom": 0}, {"order": "spins opposed in none of the Np–Np pairs at 4.38 Å and all at 6.21 Å", "energy_meV_per_magnetic_atom": 0.0}]}, "structure": {"cell": {"a": 8.771}, "sites": [["Rb", "8c", 0.25, 0.25, 0.25], ["K", "2a", 0, 0, 0], ["Np", "6b", 0, 0.5, 0.5], ["O", "12d", 0.25, 0, 0.5], ["O", "12e", 0.2897, 0, 0]], "relaxed_in": "r²SCAN", "starting_structure": "a calculated one from the Alexandria database"}, "ground_state": {"method": "r²SCAN", "program": "dft", "energy_above_hull_meV_per_atom": 0}, "notes_on_the_results": {"notes": ["By their coarse meshes of k-points, the list's energies can be several meV off.", "Spins are opposed in all of the Np–Np pairs at 4.39 Å and in all at 6.20 Å. The spins form alternating (110) layers, 3.1 Å apart. The pairs that O bridges at over 140° are Np–O–Np at 4.39 Å (180°), all opposed.", "This is the lowest state found from 19 collinear starts. The list's distances and energies, per magnetic atom, are from rougher runs with fewer k-points, on one structure close to the final one. With the two compared states relaxed and with the full k-points, this state lies 6.7 meV per magnetic atom below parallel spins. The atoms that count as magnetic here are 2/3 of the Np.", "The starting structure's symmetry leaves electrons in a partly filled degenerate level, so strains that split it were tried too, and led to this state. Parallel spins weren't found with the same distortion, so the small difference between the two may hold more than a coupling of the spins.", "Spin–orbit coupling, which the search of orders leaves out, splits an f shell's levels by itself, so the real crystal may gain nothing by distorting.", "A distortion to a lower symmetry shifts atoms by up to 0.07 Å, which is averaged out in the structure that is given. Before that averaging, 1/3 of Np has 6 O (2 at 1.85 and 4 at 2.12 Å) and 2/3 has 6 O (2 at 1.84, 2 at 2.19 and 2 at 2.27 Å)."]}}